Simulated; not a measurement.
{"material": "amorphous SiO₂/largely crystalline HfO₂ with an oxide layer of 75% Mg and 25% Zr", "family": "dipole layers between amorphous silica and largely crystalline hafnia", "design": {"dopant": "Zr", "codopant": "Mg", "share": 75}, "added_cations_1e14_per_cm2": {"Mg": 5.44, "Zr": 1.81}, "method": "Learned potentials made this structure. NEP89 quenched the two films, and PET-MAD relaxed them, and then, with every mass set to 25 u, melted the middle of the stack at 5000 K, held it at 3200 K for 4.5 ps, cooled it to 1400 K in 9 ps and then to 100 K, and relaxed it. r²SCAN at 500 eV (PAW, Γ point, dipole correction) then relaxed it for up to 12 steps, towards 0.12 eV/Å. Atoms tagged 0 stayed where the potentials put them, and those tagged 2 moved as one body. The undoped stacks' and crystalline oxides' values were calculated beforehand in the DFT code, with the same PAW files. A threshold shift is the vacuum step of a blank, which is the same stack with a layer of HfO₂, less this stack's.", "check_against_measurements": "This method missed its check: for six elements, differences between mean shifts were 0.32 V off, where 0.25 was allowed and predicting no change gives 0.44. That supports a large change's direction, and not its size. The other quantities are unchecked. No measured shift was compared for Zr.", "limits": "There is no silicon channel, gate metal or fixed charge, and the layer was put at the interface by hand. The potentials have no explicit long-range electrostatics. PET-MAD's energies favour large dipoles more than r²SCAN's do, so it probably exaggerates differences between layers. The slab's free faces can set its gap. The melt's height is fixed by an assumed volume for each oxide, which the added thickness mostly repeats.", "note": "This is one small glass. Its step scatters from glass to glass by 0.6 to 1.2 V, depending on the layer, so only the mean of many is a prediction. A state's shares are as the DFT code divides it among the atoms, and another division would give other shares.", "zero_of_the_shifts": "The blank only adds HfO₂ to HfO₂, which should shift nothing, yet its vacuum step lies 0.26 ± 0.05 V from that of the stack with no layer, for an unknown cause. So the zero of these shifts is unsure by about that much, and those from the blank were mostly more negative than the measured ones. This layer's mean shift is negative from the blank and positive from the stack with no layer, so the calculation doesn't show which way it moves a threshold.", "threshold_shift_of_all_cells_V": {"mean": -0.155, "standard_error": 0.074, "cells": 128, "mean_from_the_stack_with_no_layer": 0.11}, "r2SCAN": {"vacuum_step_hafnia_less_silica_eV": -1.565, "slab_gap_eV": 4.192, "highest_filled_state_shares": {"O": 0.96, "Si": 0.01, "Hf": 0.02, "Mg": 0.01, "Zr": 0.01}, "lowest_empty_state_shares": {"O": 0.4, "Si": 0.0, "Hf": 0.6, "Mg": 0.0, "Zr": 0.0}, "threshold_shift_V": 0.27, "largest_force_left_eV_per_angstrom": 0.1, "dopants": {"Mg": {"effective_coordination_number": 3.75, "oxygen_bond_angstrom": 2.025, "share_of_its_oxygens_on_Si": 0.78, "share_of_its_oxygens_on_Hf": 0.39}, "Zr": {"effective_coordination_number": 4.56, "oxygen_bond_angstrom": 2.037, "share_of_its_oxygens_on_Si": 0.7, "share_of_its_oxygens_on_Hf": 0.3}}, "Si_O_Si_bridges": 37, "oxygens_on_one_Si": 22, "O_O_bonds": 0}, "structure_from_the_learned_potentials": {"cell_angstrom": [10.5, 10.5, 28.0], "elements": "O O Si O O O O Si O O O Si O O O Si O Si Si O O O O O O O Si O Si Si O O O Si O O Si O Si O Si O O O O Si O O Si O Si O O O O Si O O Si O O Si Si O O Si Si O Si Si O O O O Hf O O O O O O O O O Hf Hf O Hf Hf O O Hf O Hf O O O Hf O Hf Hf O O O O O O Hf Hf O O O Hf Hf O O Hf O Hf O O Hf O O O Hf O O O O Hf Hf O Hf O O O Hf O O O O Hf Hf O O Mg O O Mg Mg O O Mg Zr O Zr O Mg O Mg O", "tags": "100010011000011001001011001001101010111110011001111100111000010011110011221211122212221211122112112121212221221112121211222212211112221121112121111111111111111111", "positions_angstrom": [[6.334, 8.995, 9.77], [10.329, 9.98, 5.316], [3.38, 1.358, 6.02], [6.757, 5.049, 8.213], [1.951, 0.275, 11.534], [6.169, 8.656, 5.516], [4.841, 9.188, 7.699], [2.526, 6.782, 12.457], [4.596, 4.176, 12.74], [3.032, 5.545, 5.091], [8.821, 7.913, 5.392], [7.364, 7.682, 6.06], [7.902, 3.769, 6.244], [8.184, 7.055, 10.115], [4.958, 0.786, 9.573], [0.332, 0.782, 6.135], [10.494, 8.426, 7.425], [4.949, 1.966, 8.414], [10.331, 9.633, 8.514], [9.469, 2.91, 8.241], [9.626, 3.921, 10.797], [4.723, 3.605, 8.841], [5.097, 5.45, 10.558], [6.433, 1.945, 7.863], [10.488, 4.592, 6.536], [1.016, 7.548, 5.126], [10.471, 3.389, 9.511], [3.54, 8.05, 5.754], [9.413, 3.357, 6.68], [5.272, 5.592, 12.277], [3.005, 3.876, 15.368], [0.295, 0.471, 7.738], [0.966, 2.215, 9.992], [10.304, 8.426, 5.794], [4.197, 6.766, 12.674], [1.853, 0.997, 5.699], [2.162, 9.398, 10.699], [6.0, 5.979, 15.023], [4.732, 10.293, 15.485], [8.345, 3.444, 12.995], [1.402, 1.792, 11.537], [9.912, 2.078, 5.812], [6.963, 6.157, 5.756], [7.058, 3.751, 10.316], [0.874, 4.63, 9.008], [3.625, 4.202, 5.858], [1.872, 6.428, 7.257], [2.147, 8.362, 11.966], [7.726, 8.275, 9.217], [3.592, 9.169, 9.995], [5.936, 4.492, 9.486], [0.083, 2.073, 12.426], [3.558, 1.579, 7.626], [3.666, 2.724, 5.168], [6.71, 3.27, 15.42], [4.956, 9.662, 9.255], [6.351, 9.928, 15.611], [4.324, 0.111, 5.552], [2.386, 6.914, 5.773], [5.187, 4.408, 6.225], [7.48, 7.823, 7.659], [4.797, 6.208, 16.006], [4.714, 9.126, 6.097], [2.556, 3.998, 7.081], [6.857, 5.677, 12.592], [0.867, 1.144, 15.348], [9.143, 2.627, 11.875], [2.676, 2.708, 11.916], [6.7, 4.818, 6.602], [1.29, 4.928, 7.493], [0.926, 9.302, 9.678], [8.821, 9.553, 9.095], [6.47, 5.789, 22.844], [1.22, 8.543, 21.084], [2.915, 3.374, 17.39], [1.212, 5.815, 20.892], [4.82, 4.997, 17.18], [2.874, 2.019, 18.992], [8.048, 4.754, 17.33], [4.724, 8.545, 21.072], [4.723, 0.57, 20.887], [6.47, 0.539, 22.84], [1.007, 7.234, 16.93], [2.968, 5.79, 22.838], [9.973, 9.663, 21.381], [8.218, 1.826, 22.477], [3.0, 7.203, 18.715], [8.219, 7.074, 22.474], [1.311, 0.724, 18.758], [3.061, 9.99, 19.306], [1.126, 4.542, 17.157], [4.72, 1.827, 22.471], [4.719, 3.293, 21.082], [4.621, 0.886, 18.816], [6.52, 7.262, 19.015], [9.97, 8.227, 22.909], [5.073, 7.548, 17.015], [8.342, 0.93, 18.815], [6.468, 8.23, 22.896], [4.805, 6.189, 18.898], [4.72, 7.08, 22.466], [1.639, 1.696, 16.787], [6.468, 2.98, 22.905], [6.506, 9.933, 19.086], [1.216, 3.29, 21.081], [9.967, 5.786, 22.844], [8.226, 8.54, 21.084], [10.052, 8.654, 17.607], [9.965, 4.409, 21.374], [9.967, 2.978, 22.902], [10.033, 7.246, 19.044], [9.548, 4.71, 15.294], [8.25, 6.109, 18.793], [2.966, 4.411, 21.374], [9.961, 9.936, 19.249], [2.973, 8.229, 22.895], [2.912, 8.384, 17.059], [9.973, 0.537, 22.853], [9.726, 3.551, 16.982], [8.294, 7.565, 17.197], [2.967, 2.979, 22.901], [2.973, 9.662, 21.37], [8.226, 0.564, 20.896], [4.721, 5.814, 20.888], [9.948, 4.718, 19.131], [1.218, 1.826, 22.473], [2.974, 0.538, 22.838], [6.459, 1.941, 19.049], [4.676, 2.362, 17.284], [8.463, 10.109, 17.184], [6.418, 3.396, 17.553], [6.47, 4.411, 21.376], [8.216, 3.286, 21.081], [1.217, 7.076, 22.473], [10.124, 1.955, 18.625], [1.906, 1.626, 14.209], [8.217, 5.814, 20.892], [1.173, 5.943, 18.72], [6.371, 4.697, 19.251], [1.351, 9.642, 17.483], [1.215, 0.568, 20.892], [0.573, 10.072, 15.048], [6.476, 9.662, 21.37], [6.717, 8.802, 17.445], [8.062, 2.212, 17.225], [4.626, 1.142, 14.617], [1.436, 5.758, 15.426], [2.95, 4.687, 19.116], [1.665, 6.917, 13.836], [1.826, 8.999, 13.969], [3.318, 4.266, 10.935], [3.521, 9.239, 15.09], [3.236, 6.582, 15.856], [7.654, 2.038, 9.364], [3.564, 2.708, 13.905], [4.416, 10.154, 17.146], [7.647, 4.656, 14.473], [2.133, 5.649, 11.441], [8.068, 0.962, 15.693], [8.514, 1.514, 10.956], [8.133, 5.374, 11.043], [9.91, 1.896, 15.55]]}, "structure_after_r2SCAN": {"cell_angstrom": [10.5, 10.5, 28.0], "elements": "O O Si O O O O Si O O O Si O O O Si O Si Si O O O O O O O Si O Si Si O O O Si O O Si O Si O Si O O O O Si O O Si O Si O O O O Si O O Si O O Si Si O O Si Si O Si Si O O O O Hf O O O O O O O O O Hf Hf O Hf Hf O O Hf O Hf O O O Hf O Hf Hf O O O O O O Hf Hf O O O Hf Hf O O Hf O Hf O O Hf O O O Hf O O O O Hf Hf O Hf O O O Hf O O O O Hf Hf O O Mg O O Mg Mg O O Mg Zr O Zr O Mg O Mg O", "tags": "100010011000011001001011001001101010111110011001111100111000010011110011221211122212221211122112112121212221221112121211222212211112221121112121111111111111111111", "positions_angstrom": [[6.348, 8.996, 9.77], [10.329, 9.98, 5.316], [3.38, 1.358, 6.02], [6.757, 5.049, 8.213], [2.052, 0.29, 11.448], [6.169, 8.656, 5.516], [4.841, 9.188, 7.699], [2.693, 6.799, 12.382], [4.737, 4.177, 12.655], [3.032, 5.545, 5.091], [8.821, 7.913, 5.392], [7.364, 7.682, 6.06], [7.902, 3.769, 6.244], [8.232, 7.078, 10.081], [4.956, 0.774, 9.582], [0.332, 0.782, 6.135], [10.494, 8.426, 7.425], [4.945, 1.954, 8.423], [10.331, 9.633, 8.514], [9.469, 2.91, 8.241], [9.665, 3.888, 10.791], [4.723, 3.605, 8.841], [5.214, 5.468, 10.506], [6.423, 1.917, 7.86], [10.488, 4.592, 6.536], [1.016, 7.548, 5.126], [10.5, 3.37, 9.49], [3.54, 8.05, 5.754], [9.413, 3.357, 6.68], [5.416, 5.589, 12.208], [3.222, 3.863, 15.244], [0.295, 0.471, 7.738], [1.026, 2.219, 9.941], [10.304, 8.426, 5.794], [4.364, 6.782, 12.609], [1.853, 0.997, 5.699], [2.192, 9.393, 10.652], [6.274, 6.013, 14.913], [4.971, 10.313, 15.36], [8.397, 3.269, 12.986], [1.508, 1.805, 11.477], [9.912, 2.078, 5.812], [6.963, 6.157, 5.756], [7.094, 3.669, 10.268], [0.86, 4.642, 9.003], [3.625, 4.202, 5.858], [1.872, 6.428, 7.257], [2.253, 8.373, 11.928], [7.738, 8.292, 9.201], [3.6, 9.131, 9.928], [5.978, 4.444, 9.466], [0.194, 2.058, 12.383], [3.558, 1.579, 7.626], [3.666, 2.724, 5.168], [6.93, 3.286, 15.359], [4.969, 9.654, 9.244], [6.586, 9.95, 15.49], [4.324, 0.111, 5.552], [2.386, 6.914, 5.773], [5.187, 4.408, 6.225], [7.48, 7.823, 7.659], [5.074, 6.249, 15.895], [4.714, 9.126, 6.097], [2.556, 3.998, 7.081], [7.01, 5.631, 12.487], [1.104, 1.125, 15.267], [9.234, 2.557, 11.837], [2.785, 2.73, 11.82], [6.7, 4.818, 6.602], [1.29, 4.928, 7.493], [0.909, 9.283, 9.689], [8.812, 9.582, 9.067], [6.764, 5.859, 22.714], [1.514, 8.613, 20.954], [3.183, 3.398, 17.282], [1.506, 5.885, 20.762], [5.102, 5.044, 17.063], [3.143, 2.064, 18.873], [8.338, 4.793, 17.23], [5.018, 8.615, 20.942], [5.017, 0.64, 20.757], [6.765, 0.609, 22.71], [1.303, 7.272, 16.789], [3.262, 5.86, 22.708], [10.267, 9.733, 21.251], [8.512, 1.896, 22.347], [3.295, 7.244, 18.589], [8.513, 7.145, 22.344], [1.593, 0.767, 18.64], [3.364, 10.045, 19.195], [1.397, 4.578, 17.041], [5.014, 1.898, 22.341], [5.013, 3.363, 20.952], [4.905, 0.93, 18.687], [6.819, 7.326, 18.871], [10.264, 8.298, 22.779], [5.356, 7.597, 16.88], [8.622, 0.964, 18.678], [6.762, 8.3, 22.766], [5.108, 6.254, 18.774], [5.014, 7.15, 22.336], [1.906, 1.707, 16.667], [6.762, 3.05, 22.775], [6.788, 9.987, 18.936], [1.51, 3.36, 20.951], [10.261, 5.856, 22.714], [8.52, 8.61, 20.954], [10.349, 8.712, 17.438], [10.259, 4.48, 21.244], [10.261, 3.048, 22.772], [10.337, 7.306, 18.892], [9.761, 4.661, 15.15], [8.557, 6.172, 18.661], [3.261, 4.481, 21.244], [10.229, 9.982, 19.109], [3.267, 8.299, 22.765], [3.193, 8.409, 16.935], [10.267, 0.607, 22.723], [10.001, 3.575, 16.858], [8.592, 7.601, 17.059], [3.262, 3.049, 22.771], [3.267, 9.732, 21.24], [8.52, 0.634, 20.766], [5.015, 5.885, 20.759], [10.241, 4.78, 19.023], [1.512, 1.896, 22.343], [3.268, 0.608, 22.708], [6.746, 1.994, 18.951], [4.951, 2.411, 17.191], [8.733, 10.156, 17.029], [6.692, 3.442, 17.471], [6.764, 4.481, 21.246], [8.51, 3.356, 20.951], [1.511, 7.147, 22.343], [10.406, 1.998, 18.494], [2.113, 1.552, 14.08], [8.511, 5.884, 20.762], [1.464, 5.997, 18.591], [6.65, 4.765, 19.135], [1.658, 9.666, 17.414], [1.51, 0.638, 20.762], [0.789, 10.037, 15.041], [6.771, 9.732, 21.24], [7.022, 8.84, 17.303], [8.333, 2.257, 17.117], [4.857, 1.166, 14.501], [1.758, 5.733, 15.323], [3.234, 4.733, 18.992], [1.86, 6.908, 13.77], [2.021, 8.996, 13.913], [3.435, 4.272, 10.833], [3.772, 9.244, 14.962], [3.518, 6.596, 15.738], [7.688, 1.951, 9.336], [3.748, 2.682, 13.783], [4.64, 10.211, 17.01], [7.852, 4.64, 14.374], [2.31, 5.696, 11.333], [8.294, 1.047, 15.542], [8.639, 1.449, 10.889], [8.199, 5.355, 10.906], [10.171, 1.904, 15.449]]}, "run_times": ["melt and quench of 2 cells with the learned potential PET-MAD, 64 runs (162 atoms): 2,016 to 4,498 s each on 4 vCPUs (AMD EPYC, Intel Xeon).", "r²SCAN relaxation, 128 runs (162 atoms): 100 to 1,011 s each on 16 vCPUs (AMD EPYC, Intel Xeon).", "HSE06 single point, 4 runs (162 atoms): 415 to 846 s each on 16 vCPUs (AMD EPYC, Intel Xeon)."]}